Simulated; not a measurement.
{"formula": "LiEuAs2O7", "space_group": "P1", "property": "magnetic ground state among collinear orders", "method": {"name": "r²SCAN", "program": "dft", "known_error": "On compounds whose moments are Eu's in our tests, it told rightly whether a magnet has a net moment or is an antiferromagnet in 40 of 65, gave a net moment to 25 of the 51 antiferromagnets, and gave moments to all 6 that have no magnetic order. Its competing phases and elements may have used any of our builds. Put on one zero, their energies agreed within 0.13 meV per atom in nine of ten, but about one magnetic run in fifty ended in another state."}, "notes": ["The moments are spins alone, and a site's is that within a sphere whose radius is about 0.4 of its atom's shortest bond.", "r²SCAN puts Eu's filled 4f levels too high, which narrows the gap of a compound of divalent Eu or closes it, and its volume can be 5% too small. It also binds trivalent Eu too weakly, by about 0.6 eV for each Eu atom beyond its usual error, in our test against measurement.", "Beside the open 4f shell of trivalent Ce, Eu or Yb, the gap in r²SCAN usually opens at the 4f levels, and was 4 to 8 times too narrow in our tests on five oxides."], "caution": "Some of these results are doubtful; see the notes after them.", "structure": {"cell": {"a": 5.163, "b": 5.654, "c": 5.749, "alpha": 103.7, "beta": 98.9, "gamma": 96.04}, "sites": [["Li", "1a", 0, 0, 0], ["Eu", "1a", 0.1879, 0.3842, 0.5878], ["As", "1a", 0.6134, 0.9249, 0.4677], ["As", "1a", 0.788, 0.5099, 0.0398], ["O", "1a", 0.3938, 0.0879, 0.3626], ["O", "1a", 0.4693, 0.6967, 0.5586], ["O", "1a", 0.481, 0.3737, 0.9178], ["O", "1a", 0.7731, 0.8061, 0.2242], ["O", "1a", 0.8757, 0.0907, 0.675], ["O", "1a", 0.9438, 0.3411, 0.2037], ["O", "1a", 0.9759, 0.6226, 0.8658]], "relaxed_in": "r²SCAN", "starting_structure": "a calculated one from the Alexandria database"}, "values": {"magnetic_order": "ferromagnetic", "kind_of_order_is_decided_in_this_method": false, "net_moment_μB_per_formula_unit": 6.0, "magnetisation_T": 0.44, "site_moments_μB": {"Eu": 5.9}, "list_of_orders": [{"order": "parallel spins", "energy_meV_per_magnetic_atom": 0}, {"order": "spins opposed in all of the Eu–Eu pairs at 5.16 Å, all at 5.65 Å and all at 5.75 Å", "energy_meV_per_magnetic_atom": 0.4}, {"order": "spins opposed in all of the Eu–Eu pairs at 5.16 Å, none at 5.65 Å and all at 5.75 Å", "energy_meV_per_magnetic_atom": 0.5}, {"order": "spins opposed in none of the Eu–Eu pairs at 5.16 Å, all at 5.65 Å and none at 5.75 Å", "energy_meV_per_magnetic_atom": 0.6}]}, "ground_state": {"method": "r²SCAN", "program": "dft", "energy_above_hull_meV_per_atom": 71}, "notes_on_the_results": {"notes": ["By their coarse meshes of k-points, the list's energies can be several meV off.", "The lowest orders that were compared lie within 1 meV per magnetic atom of each other, so in this method the crystal would order only below about 10 K, if at all, unless other pairs of spins couple more strongly.", "Its Eu has a moment of about 6 μB, which marks it as trivalent, or nearly so. The real trivalent ion has no moment in its ground state, since its orbital moment, which is left out here, cancels its spin. r²SCAN also puts its one empty majority-spin 4f level at or just above the Fermi level, which closes any real gap or makes it far too narrow.", "The magnetic order is undecided, since the lowest states are too close to rank with confidence. One of them has opposed spins and no net moment, and the values are for another.", "This is the lowest state found from eight collinear starts. The list's distances and energies, per Eu, are from rougher runs with fewer k-points, on the structure relaxed from parallel spins. With the full k-points, and relaxed only where that promised a gain, the best other state lies 0.4 meV per Eu higher. In the rougher runs, an opposed order at +1.2 meV per Eu has a gap in r²SCAN that is 0.15 eV wider than parallel spins'. The list leaves out further states, from +0.7 up."]}}